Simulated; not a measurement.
{"formula": "KCeBr3", "space_group": "C2/m", "property": "relaxed structure and formation energy", "method": {"name": "r²SCAN+U (U = 1 eV on Ce)", "program": "dft", "known_error": "On oxides and halides of Ce and uranium in our tests, it missed measured formation enthalpies by 0.04 eV per atom on average."}, "notes": ["A learned potential took the relaxation's first steps, and DFT finished it. No distortion of lower symmetry was looked for, except any that an order of spins or orbitals brings, so the crystal may be unstable against one.", "The hull is built from a list of measured and predicted phases of these elements, in the same method. Most of those were relaxed by a learned potential and then loosely by DFT, which in a few left the potential's cell as it was.", "The energies of the metals with a U, and of O₂, F₂ and Cl₂, each have a shift that is fitted to measured formation enthalpies.", "A label such as Br1 counts that element's sites, in the structure's order.", "The formation energy is relative to bcc K, Ce's fitted energy and solid Br₂.", "Our list of phases has no other structure of this formula, so none was compared.", "The electrons with a U may settle in several states, and this is the lowest that a search found in this cell. The moment on Ce is the spin alone, without the orbital moment, which opposes the spin and is usually larger.", "In our tests on UO₂, CeO₂ and CeF₃, the gap in r²SCAN+U was about 1 to 3 eV too narrow (against the measured gaps in Chen and Kaltsoyannis, J. Phys. Chem. C 126, 11426, 2022; Lukens et al., Chemical Science, 2023; and Itoh et al., Journal of Luminescence, 2009).", "r²SCAN+U can choose the wrong magnetic order, or give one to a crystal that really has none."], "caution": "Some of these results are doubtful; see the notes after them.", "structure": {"cell": {"a": 15.531, "b": 4.131, "c": 11.614, "beta": 107.06}, "sites": [["K", "4i", 0.0532, 0, 0.3701], ["Ce", "4i", 0.2607, 0, 0.1394], ["Br", "4i", 0.1049, 0, 0.9029], ["Br", "4i", 0.3487, 0, 0.7716], ["Br", "4i", 0.3862, 0, 0.3906]], "relaxed_in": "r²SCAN+U (U = 1 eV on Ce)", "before_relaxation": {"source": "a calculated one from the Alexandria database", "space_group": "C2/m", "cell": {"a": 15.964, "b": 4.143, "c": 11.564, "beta": 106.8}, "sites": [["K", "4i", 0.0523, 0, 0.3653], ["Ce", "4i", 0.2634, 0, 0.1399], ["Br", "4i", 0.1112, 0, 0.91], ["Br", "4i", 0.341, 0, 0.7663], ["Br", "4i", 0.3894, 0, 0.3893]]}}, "values": {"formation_energy_eV_per_atom": -2.005, "energy_above_hull_meV_per_atom": 31, "band_gap_eV": 0.64, "gap_is_direct": false, "least_direct_gap_eV": 0.68, "density_g_per_cm3": 3.91, "volume_Å3_per_atom": 35.62, "magnetic_order": "ferromagnetic", "kind_of_order_is_decided_in_this_method": false, "net_moment_μB_per_formula_unit": 2.0, "dimensions_of_bonding": 3, "is_polar": false, "nearest_neighbours_Å": {"Ce–Br": 3.0, "K–Br": 3.28}, "neighbours": {"K": "7 Br at 3.28 to 3.39 Å", "Ce": "6 Br (1 at 3.00, 2 at 3.04 and 3 at 3.08 Å) and 2 Ce at 3.77 Å [CeBr₆ octahedron, angles 83 to 104°]", "Br1": "3 Ce at 3.08 Å and 1 K at 3.39 Å", "Br2": "2 Ce at 3.04 Å and 2 K at 3.28 Å", "Br3": "1 Ce at 3.00 Å and 4 K (2 at 3.37 and 2 at 3.38 Å)"}, "shortest_distances_of_other_pairs_Å": {"K–K": 3.84}, "lowest_mixture_of_other_formulas": [{"formula": "K2CeBr5", "space_group": "Pnma", "share_of_atoms": 0.8, "formation_energy_eV_per_atom": -2.16, "structure_is_from": "the Materials Project"}, {"formula": "CeBr2", "space_group": "P6_3/mmc", "share_of_atoms": 0.15, "formation_energy_eV_per_atom": -2.057, "structure_is_by_analogy": true}, {"formula": "Ce", "share_of_atoms": 0.05}], "energy_above_that_mixture_meV_per_atom": 31}, "notes_on_the_results": {"notes": ["Another state ties with parallel spins, which are shown by convention.", "Through its 6 Br, Ce shares edges with 4 Ce. That count leaves out K.", "The lowest calculated mixture of competing phases rests on the fitted energy of Ce, with which that metal's compounds are usually off by 0.1 eV for each of its atoms, and seldom by over 0.3. Alloys and other metal-rich compounds of Ce are left out in r²SCAN+U, and one of them might lower the mixture.", "The magnetic order is undecided, since the lowest states are too close to rank with confidence.", "The gap depends on the order: in r²SCAN+U and on the same k-points, another state, with opposed spins and no net moment, has a gap that is 0.09 eV wider.", "Occupations of the f shells' natural orbitals, out of 1 for each spin, with U = 1 eV on Ce: Ce, majority 0.99, 0.08, 0.07, 0.02, 0.01 × 2, 0.00 and minority 0.01 × 3, 0.00 × 4.", "The band gap runs from the top of the valence bands at the zone-boundary point k = (1, 0, 0) in the majority spin to the bottom of the conduction bands at the zone-boundary point k = (1, 0, 0) in the other. The least direct gap within one spin lies at the zone-boundary point k = (1, 0, 0). Here k is in the reciprocal axes of the conventional cell."]}, "run_times": {"relaxation_and_ground_state": ["The learned potential PET-MAD, first guess at the structure, which DFT may not use (10 atoms): 15 s on 4 vCPUs (AMD EPYC).", "r²SCAN+U single point, 9 runs (10 atoms): from 65 s (25 k-points, spin-polarised, light settings) to 8.6 min (36 k-points, spin-polarised) on 4 vCPUs (Intel Xeon), summing to 36 min.", "r²SCAN+U single point, 10 runs (spin-polarised): from 21 s (20 atoms, 18 k-points, light settings) to 8.4 min (10 atoms, 192 k-points) on 16 vCPUs, summing to 22 min.", "r²SCAN+U search for the lowest filling of the orbitals, 2 runs (10 atoms, 10 k-points, spin-polarised, light settings): 2.9 to 5.7 min each on 4 vCPUs (Intel Xeon).", "r²SCAN+U relaxation, 2 runs (10 atoms, spin-polarised): 16 min (60 k-points, 13 steps) and 20 min (120 k-points, 2 steps) on 16 vCPUs (Intel Xeon).", "r²SCAN+U relaxation (20 atoms, 60 k-points, spin-polarised, 2 steps): 17 min on 32 vCPUs (Intel Xeon).", "r²SCAN+U relaxation, with its SCF unconverged, 2 runs (spin-polarised): 11 min (10 atoms, 120 k-points, 1 step) and 12 min (20 atoms, 60 k-points) on 16 vCPUs (Intel Xeon).", "r²SCAN+U single point with band energies, 2 runs (10 atoms, 120 k-points, spin-polarised): 69 s (bands at 21 k-points) and 1.7 min (bands at 133 k-points) on 16 vCPUs (Intel Xeon).", "Together these used 35 vCPU-hours."]}}